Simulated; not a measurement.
{"material": "amorphous P₁O₂.₁₄N₀.₂₄ on GaN", "family": "amorphous insulators on GaN and silicon carbide", "design": {"channel": "GaN", "host": "P", "guest": "P", "share": 0.3, "nitrogen": 0.1}, "what": "one periodic stack of amorphous P₁O₂.₁₄N₀.₂₄ and GaN(0001), with two interfaces", "formula": "Ga120H18N129O83P35", "method": "Quenched from the melt with the learned potential PET-MAD, and partly relaxed in r²SCAN with the channel's inner planes held. The barriers use this stack's line-up, HSE06 edges for the channel, and dielectric-dependent PBE0 edges for the vibrating glass. The channel is two mirrored halves, whose backs are capped with hydrogen and face each other across a gap.", "check_against_measurements": {"summary": "Barriers for holes were compared with 18 photoemission values from three groups, mostly of simple oxides on GaN. A change of insulator within one group's values was 0.63 eV off, against 1.03 eV for predicting no change, but among the metal oxides alone it was hardly better than predicting no change. Barriers for electrons failed the same check (1.6 eV off, no better than no change), and oxynitrides, the interface's own dipole and the other properties are unchecked.", "properties": {"barrier for holes": {"bar": "missed, with an error in a change of 0.63 eV, where 0.5 was allowed and predicting no change gives 1.03", "least_change_taken_as_resolved": "0.65 eV"}}, "failed": {"barrier for electrons": "an error in a change of 1.63 eV, against a bar of 0.50 and 1.60 for predicting no change"}}, "known_limit": "Against 12 measured cases on GaN and SiC, ten of this method's conduction edges were within about 0.8 eV, as often high as low. MgO's was about 3 eV too low, and that of an oxide of Al and Ti 1.5 eV too high. So a change in the barrier for electrons between insulators was no better than predicting none.", "caveats": ["By our own rule, a cell is partly crystallised if its cations' strongest Bragg peak is over half a perfect crystal's. Glassy ones have 0.15 to 0.4 of it, and some lie between.", "The hybrid's gaps of these glasses can miss those of real films by about 2 eV either way. Silica's is 9.9 eV against a measured 8.9 (Afanas'ev and Stesmans, 2000), and MgO's barriers on GaN are 2.3 eV for holes and 0.1 for electrons, against a measured 1.2 and 2.8 (Supardan and colleagues, 2019)."], "quench_ps": 14.1, "partly_crystallised": false, "strongest_bragg_peak_of_the_cations": 0.205, "barriers_ev": {"electrons": null, "holes": null}, "r2scan_gap_at_one_k_point_ev": 0.081, "largest_force_left_ev_angstrom": 1.04, "structure_from_learned_potential": {"lattice_angstrom": [[9.567, 5.524, 0.0], [-9.567, 5.524, 0.0], [0.0, 0.0, 53.407]], "sites_fractional": [["Ga", 0.9929, 0.4957, 0.5254], ["Ga", 0.1627, 0.8299, 0.522], ["Ga", 0.0036, 0.9989, 0.5274], ["Ga", 0.161, 0.3302, 0.5246], ["Ga", 0.3295, 0.6632, 0.5255], ["Ga", 0.3297, 0.1617, 0.5242], ["Ga", 0.5038, 0.5013, 0.5259], ["Ga", 0.6689, 0.8309, 0.525], ["Ga", 0.4917, 0.9927, 0.5263], ["Ga", 0.6647, 0.3306, 0.5243], ["Ga", 0.8329, 0.6657, 0.5213], ["Ga", 0.8302, 0.1611, 0.5245], ["N", 0.1613, 0.6583, 0.5129], ["N", 0.3321, 0.9971, 0.5122], ["N", 0.1663, 0.1683, 0.5131], ["N", 0.3331, 0.4977, 0.5153], ["N", 0.4996, 0.8299, 0.5144], ["N", 0.4979, 0.3319, 0.5143], ["N", 0.6636, 0.6645, 0.5117], ["N", 0.8355, 0.9969, 0.514], ["N", 0.66, 0.1595, 0.5143], ["N", 0.8301, 0.4961, 0.5123], ["N", 0.9989, 0.8334, 0.5122], ["N", 0.9951, 0.3311, 0.5134], ["Ga", 0.1657, 0.6647, 0.4763], ["Ga", 0.3341, 0.0002, 0.476], ["Ga", 0.1661, 0.1665, 0.4767], ["Ga", 0.3337, 0.4998, 0.4771], ["Ga", 0.5003, 0.8332, 0.4771], ["Ga", 0.4996, 0.3335, 0.4769], ["Ga", 0.6656, 0.6665, 0.4758], ["Ga", 0.8343, 0.9993, 0.477], ["Ga", 0.6654, 0.165, 0.4769], ["Ga", 0.8334, 0.4992, 0.4759], ["Ga", 0.0002, 0.8347, 0.4759], ["Ga", 0.9993, 0.3333, 0.4766], ["N", 0.0, 0.5, 0.4647], ["N", 0.1667, 0.8333, 0.4647], ["N", 0.0, 0.0, 0.4647], ["N", 0.1667, 0.3333, 0.4647], ["N", 0.3333, 0.6667, 0.4647], ["N", 0.3333, 0.1667, 0.4647], ["N", 0.5, 0.5, 0.4647], ["N", 0.6667, 0.8333, 0.4647], ["N", 0.5, 0.0, 0.4647], ["N", 0.6667, 0.3333, 0.4647], ["N", 0.8333, 0.6667, 0.4647], ["N", 0.8333, 0.1667, 0.4647], ["Ga", 0.0, 0.5, 0.4281], ["Ga", 0.1667, 0.8333, 0.4281], ["Ga", 0.0, 0.0, 0.4281], ["Ga", 0.1667, 0.3333, 0.4281], ["Ga", 0.3333, 0.6667, 0.4281], ["Ga", 0.3333, 0.1667, 0.4281], ["Ga", 0.5, 0.5, 0.4281], ["Ga", 0.6667, 0.8333, 0.4281], ["Ga", 0.5, 0.0, 0.4281], ["Ga", 0.6667, 0.3333, 0.4281], ["Ga", 0.8333, 0.6667, 0.4281], ["Ga", 0.8333, 0.1667, 0.4281], ["N", 0.1667, 0.6667, 0.4161], ["N", 0.3333, 1.0, 0.4161], ["N", 0.1667, 0.1667, 0.4161], ["N", 0.3333, 0.5, 0.4161], ["N", 0.5, 0.8333, 0.4161], ["N", 0.5, 0.3333, 0.4161], ["N", 0.6667, 0.6667, 0.4161], ["N", 0.8333, 1.0, 0.4161], ["N", 0.6667, 0.1667, 0.4161], ["N", 0.8333, 0.5, 0.4161], ["N", 0.0, 0.8333, 0.4161], ["N", 1.0, 0.3333, 0.4161], ["Ga", 0.1667, 0.6667, 0.3795], ["Ga", 0.3333, 1.0, 0.3795], ["Ga", 0.1667, 0.1667, 0.3795], ["Ga", 0.3333, 0.5, 0.3795], ["Ga", 0.5, 0.8333, 0.3795], ["Ga", 0.5, 0.3333, 0.3795], ["Ga", 0.6667, 0.6667, 0.3795], ["Ga", 0.8333, 1.0, 0.3795], ["Ga", 0.6667, 0.1667, 0.3795], ["Ga", 0.8333, 0.5, 0.3795], ["Ga", 0.0, 0.8333, 0.3795], ["Ga", 1.0, 0.3333, 0.3795], ["N", 0.0, 0.5, 0.3675], ["N", 0.1667, 0.8333, 0.3675], ["N", 0.0, 0.0, 0.3675], ["N", 0.1667, 0.3333, 0.3675], ["N", 0.3333, 0.6667, 0.3675], ["N", 0.3333, 0.1667, 0.3675], ["N", 0.5, 0.5, 0.3675], ["N", 0.6667, 0.8333, 0.3675], ["N", 0.5, 0.0, 0.3675], ["N", 0.6667, 0.3333, 0.3675], ["N", 0.8333, 0.6667, 0.3675], ["N", 0.8333, 0.1667, 0.3675], ["Ga", 0.0, 0.5, 0.3308], ["Ga", 0.1667, 0.8333, 0.3308], ["Ga", 0.0, 0.0, 0.3308], ["Ga", 0.1667, 0.3333, 0.3308], ["Ga", 0.3333, 0.6667, 0.3308], ["Ga", 0.3333, 0.1667, 0.3308], ["Ga", 0.5, 0.5, 0.3308], ["Ga", 0.6667, 0.8333, 0.3308], ["Ga", 0.5, 0.0, 0.3308], ["Ga", 0.6667, 0.3333, 0.3308], ["Ga", 0.8333, 0.6667, 0.3308], ["Ga", 0.8333, 0.1667, 0.3308], ["N", 0.1667, 0.6667, 0.3188], ["N", 0.3333, 1.0, 0.3188], ["N", 0.1667, 0.1667, 0.3188], ["N", 0.3333, 0.5, 0.3188], ["N", 0.5, 0.8333, 0.3188], ["N", 0.5, 0.3333, 0.3188], ["N", 0.6667, 0.6667, 0.3188], ["N", 0.8333, 1.0, 0.3188], ["N", 0.6667, 0.1667, 0.3188], ["N", 0.8333, 0.5, 0.3188], ["N", 0.0, 0.8333, 0.3188], ["N", 1.0, 0.3333, 0.3188], ["H", 0.3333, 1.0, 0.2998], ["H", 0.1667, 0.1667, 0.2998], ["H", 0.3333, 0.5, 0.2998], ["H", 0.5, 0.8333, 0.2998], ["H", 0.6667, 0.6667, 0.2998], ["H", 0.6667, 0.1667, 0.2998], ["H", 0.8333, 0.5, 0.2998], ["H", 0.0, 0.8333, 0.2998], ["H", 1.0, 0.3333, 0.2998], ["Ga", 0.0003, 0.5059, 0.0005], ["Ga", 0.1721, 0.8394, 0.9998], ["Ga", 0.0032, 0.002, 0.001], ["Ga", 0.1722, 0.3353, 0.0002], ["Ga", 0.3328, 0.6638, 0.9997], ["Ga", 0.3343, 0.1642, 1.0], ["Ga", 0.5041, 0.4972, 1.0], ["Ga", 0.6721, 0.8322, 0.0012], ["Ga", 0.5086, 0.0025, 0.0005], ["Ga", 0.6654, 0.3287, 0.0027], ["Ga", 0.8353, 0.666, 0.0002], ["Ga", 0.8382, 0.1703, 0.0023], ["N", 0.1707, 0.6707, 0.0115], ["N", 0.3415, 0.0015, 0.012], ["N", 0.1692, 0.169, 0.0122], ["N", 0.3394, 0.5014, 0.0116], ["N", 0.5016, 0.8303, 0.0104], ["N", 0.4987, 0.3312, 0.0121], ["N", 0.6678, 0.6632, 0.0122], ["N", 0.8349, 0.0011, 0.0124], ["N", 0.6702, 0.1655, 0.0143], ["N", 0.8317, 0.4988, 0.0124], ["N", 0.0014, 0.8335, 0.0119], ["N", 0.0074, 0.3405, 0.0113], ["Ga", 0.1676, 0.6678, 0.0485], ["Ga", 0.3347, 0.0004, 0.0486], ["Ga", 0.1673, 0.1672, 0.0488], ["Ga", 0.3346, 0.5003, 0.0486], ["Ga", 0.5, 0.833, 0.0483], ["Ga", 0.4992, 0.3329, 0.0489], ["Ga", 0.6667, 0.6656, 0.0489], ["Ga", 0.8336, 0.0001, 0.0491], ["Ga", 0.6666, 0.166, 0.0499], ["Ga", 0.8332, 0.5001, 0.049], ["Ga", 0.0003, 0.8333, 0.0486], ["Ga", 0.0015, 0.3348, 0.0487], ["N", 0.0, 0.5, 0.0606], ["N", 0.1667, 0.8333, 0.0606], ["N", 0.0, 0.0, 0.0606], ["N", 0.1667, 0.3333, 0.0606], ["N", 0.3333, 0.6667, 0.0606], ["N", 0.3333, 0.1667, 0.0606], ["N", 0.5, 0.5, 0.0606], ["N", 0.6667, 0.8333, 0.0606], ["N", 0.5, 0.0, 0.0606], ["N", 0.6667, 0.3333, 0.0606], ["N", 0.8333, 0.6667, 0.0606], ["N", 0.8333, 0.1667, 0.0606], ["Ga", 0.0, 0.5, 0.0973], ["Ga", 0.1667, 0.8333, 0.0973], ["Ga", 0.0, 0.0, 0.0973], ["Ga", 0.1667, 0.3333, 0.0973], ["Ga", 0.3333, 0.6667, 0.0973], ["Ga", 0.3333, 0.1667, 0.0973], ["Ga", 0.5, 0.5, 0.0973], ["Ga", 0.6667, 0.8333, 0.0973], ["Ga", 0.5, 0.0, 0.0973], ["Ga", 0.6667, 0.3333, 0.0973], ["Ga", 0.8333, 0.6667, 0.0973], ["Ga", 0.8333, 0.1667, 0.0973], ["N", 0.1667, 0.6667, 0.1092], ["N", 0.3333, 1.0, 0.1092], ["N", 0.1667, 0.1667, 0.1092], ["N", 0.3333, 0.5, 0.1092], ["N", 0.5, 0.8333, 0.1092], ["N", 0.5, 0.3333, 0.1092], ["N", 0.6667, 0.6667, 0.1092], ["N", 0.8333, 1.0, 0.1092], ["N", 0.6667, 0.1667, 0.1092], ["N", 0.8333, 0.5, 0.1092], ["N", 0.0, 0.8333, 0.1092], ["N", 1.0, 0.3333, 0.1092], ["Ga", 0.1667, 0.6667, 0.1459], ["Ga", 0.3333, 1.0, 0.1459], ["Ga", 0.1667, 0.1667, 0.1459], ["Ga", 0.3333, 0.5, 0.1459], ["Ga", 0.5, 0.8333, 0.1459], ["Ga", 0.5, 0.3333, 0.1459], ["Ga", 0.6667, 0.6667, 0.1459], ["Ga", 0.8333, 1.0, 0.1459], ["Ga", 0.6667, 0.1667, 0.1459], ["Ga", 0.8333, 0.5, 0.1459], ["Ga", 0.0, 0.8333, 0.1459], ["Ga", 1.0, 0.3333, 0.1459], ["N", 0.0, 0.5, 0.1579], ["N", 0.1667, 0.8333, 0.1579], ["N", 0.0, 0.0, 0.1579], ["N", 0.1667, 0.3333, 0.1579], ["N", 0.3333, 0.6667, 0.1579], ["N", 0.3333, 0.1667, 0.1579], ["N", 0.5, 0.5, 0.1579], ["N", 0.6667, 0.8333, 0.1579], ["N", 0.5, 0.0, 0.1579], ["N", 0.6667, 0.3333, 0.1579], ["N", 0.8333, 0.6667, 0.1579], ["N", 0.8333, 0.1667, 0.1579], ["Ga", 0.0, 0.5, 0.1945], ["Ga", 0.1667, 0.8333, 0.1945], ["Ga", 0.0, 0.0, 0.1945], ["Ga", 0.1667, 0.3333, 0.1945], ["Ga", 0.3333, 0.6667, 0.1945], ["Ga", 0.3333, 0.1667, 0.1945], ["Ga", 0.5, 0.5, 0.1945], ["Ga", 0.6667, 0.8333, 0.1945], ["Ga", 0.5, 0.0, 0.1945], ["Ga", 0.6667, 0.3333, 0.1945], ["Ga", 0.8333, 0.6667, 0.1945], ["Ga", 0.8333, 0.1667, 0.1945], ["N", 0.1667, 0.6667, 0.2065], ["N", 0.3333, 1.0, 0.2065], ["N", 0.1667, 0.1667, 0.2065], ["N", 0.3333, 0.5, 0.2065], ["N", 0.5, 0.8333, 0.2065], ["N", 0.5, 0.3333, 0.2065], ["N", 0.6667, 0.6667, 0.2065], ["N", 0.8333, 1.0, 0.2065], ["N", 0.6667, 0.1667, 0.2065], ["N", 0.8333, 0.5, 0.2065], ["N", 0.0, 0.8333, 0.2065], ["N", 1.0, 0.3333, 0.2065], ["H", 0.3333, 1.0, 0.2256], ["H", 0.1667, 0.1667, 0.2256], ["H", 0.3333, 0.5, 0.2256], ["H", 0.5, 0.8333, 0.2256], ["H", 0.6667, 0.6667, 0.2256], ["H", 0.6667, 0.1667, 0.2256], ["H", 0.8333, 0.5, 0.2256], ["H", 0.0, 0.8333, 0.2256], ["H", 1.0, 0.3333, 0.2256], ["O", 0.3912, 0.1609, 0.7252], ["O", 0.7955, 0.6033, 0.6347], ["N", 0.9972, 0.7377, 0.602], ["O", 0.1908, 0.8729, 0.6351], ["O", 0.4686, 0.4909, 0.8388], ["P", 0.8417, 0.6414, 0.6074], ["O", 0.7919, 0.4935, 0.5955], ["O", 0.8265, 0.154, 0.5586], ["O", 0.3112, 0.6297, 0.9643], ["O", 0.9875, 0.1229, 0.8706], ["O", 0.9683, 0.9763, 0.6214], ["P", 0.5592, 0.4466, 0.8497], ["N", 0.2195, 0.2209, 0.5902], ["O", 0.0037, 0.4123, 0.7844], ["P", 0.2807, 0.0974, 0.7482], ["O", 0.3388, 0.1692, 0.7715], ["O", 0.688, 0.8032, 0.5597], ["P", 0.1393, 0.7932, 0.6637], ["P", 0.768, 0.752, 0.9493], ["O", 0.7044, 0.2012, 0.93], ["P", 0.8105, 0.4, 0.5754], ["O", 0.9872, 0.1295, 0.9248], ["O", 0.2103, 0.9307, 0.7451], ["O", 0.6489, 0.6511, 0.9306], ["O", 0.7543, 0.2255, 0.7499], ["O", 0.7029, 0.6767, 0.6727], ["O", 0.6198, 0.3571, 0.7422], ["O", 0.783, 0.1391, 0.7927], ["P", 0.6519, 0.1239, 0.7752], ["O", 0.1271, 0.3766, 0.8856], ["O", 0.3074, 0.6805, 0.5605], ["O", 0.2088, 0.9923, 0.596], ["O", 0.9908, 0.0313, 0.9677], ["P", 0.5898, 0.3926, 0.8911], ["O", 0.9523, 0.2182, 0.8284], ["O", 0.8389, 0.4897, 0.8012], ["P", 0.9787, 0.1088, 0.6292], ["O", 0.9069, 0.5164, 0.8482], ["O", 0.8157, 0.6641, 0.5557], ["P", 0.7227, 0.3586, 0.6873], ["O", 0.1316, 0.3509, 0.5594], ["O", 0.9464, 0.4778, 0.5607], ["O", 0.1511, 0.2181, 0.6363], ["P", 0.258, 0.013, 0.9492], ["O", 0.2356, 0.2283, 0.8944], ["O", 0.1329, 0.0119, 0.933], ["O", 0.7196, 0.2539, 0.6708], ["O", 0.8064, 0.383, 0.7132], ["O", 0.7004, 0.8064, 0.9673], ["O", 0.1729, 0.8114, 0.5561], ["P", 0.7859, 0.3475, 0.9158], ["P", 0.1874, 0.0789, 0.5737], ["P", 0.9703, 0.5248, 0.782], ["P", 0.8085, 0.4361, 0.8286], ["O", 0.5722, 0.9839, 0.7648], ["P", 0.7634, 0.3607, 0.7416], ["O", 0.8283, 0.2074, 0.9685], ["O", 0.6566, 0.4245, 0.8316], ["O", 0.6805, 0.3375, 0.5592], ["P", 0.9305, 0.6112, 0.9477], ["O", 0.1785, 0.8821, 0.9666], ["N", 0.2036, 0.9235, 0.682], ["P", 0.2999, 0.8109, 0.5677], ["O", 0.8937, 0.1406, 0.6454], ["O", 0.0126, 0.0192, 0.8272], ["O", 0.385, 0.5147, 0.9317], ["P", 0.8108, 0.6482, 0.6646], ["O", 0.3245, 0.1327, 0.5585], ["N", 0.9732, 0.7697, 0.6675], ["O", 0.0682, 0.6745, 0.7809], ["O", 0.7644, 0.2766, 0.8292], ["P", 0.498, 0.3241, 0.7223], ["P", 0.5186, 0.4967, 0.9363], ["P", 0.1519, 0.845, 0.6078], ["N", 0.8336, 0.6667, 0.9635], ["O", 0.2031, 0.3669, 0.9651], ["P", 0.0872, 0.4677, 0.9016], ["O", 0.2186, 0.4116, 0.6054], ["O", 0.5526, 0.5408, 0.5609], ["O", 0.8045, 0.5125, 0.6764], ["O", 0.03, 0.0331, 0.6816], ["O", 0.4369, 0.9425, 0.5607], ["P", 0.0535, 0.9112, 0.7413], ["O", 0.7021, 0.0263, 0.8366], ["N", 0.7016, 0.3449, 0.8931], ["O", 0.1236, 0.6016, 0.8913], ["O", 0.5195, 0.4726, 0.9643], ["O", 0.1336, 0.082, 0.7388], ["N", 0.5224, 0.3971, 0.9168], ["O", 0.8687, 0.4905, 0.7553], ["O", 0.9273, 0.358, 0.9086], ["P", 0.1236, 0.2949, 0.5853], ["O", 0.1776, 0.2687, 0.8483], ["P", 0.0033, 0.0268, 0.9391], ["O", 0.5732, 0.0265, 0.9664], ["P", 0.7875, 0.1504, 0.8219], ["O", 0.9986, 0.565, 0.9677], ["O", 0.7034, 0.0247, 0.5991], ["P", 0.6836, 0.1755, 0.9592], ["O", 0.7309, 0.6798, 0.5963], ["O", 0.3072, 0.1454, 0.9662], ["O", 0.5738, 0.3318, 0.6963], ["O", 0.9488, 0.84, 0.7603], ["O", 0.4158, 0.3703, 0.6266], ["P", 0.0242, 0.1389, 0.8401], ["P", 0.8158, 0.1466, 0.5872], ["O", 0.6512, 0.5336, 0.8745], ["P", 0.1418, 0.2444, 0.8777], ["O", 0.8079, 0.2895, 0.5934], ["P", 0.6927, 0.6724, 0.5672], ["O", 0.8721, 0.8685, 0.9319], ["O", 0.0012, 0.8516, 0.7142], ["O", 0.811, 0.4592, 0.9362], ["O", 0.2604, 0.8003, 0.5966], ["O", 0.4884, 0.3085, 0.8684], ["O", 0.3642, 0.0158, 0.9328], ["O", 0.0114, 0.7027, 0.9274], ["N", 0.9747, 0.1944, 0.5981], ["O", 0.1542, 0.6699, 0.6626], ["P", 0.2607, 0.4969, 0.949], ["O", 0.6028, 0.2123, 0.7867], ["P", 0.2727, 0.3082, 0.6182], ["P", 0.0569, 0.9197, 0.6866], ["O", 0.6427, 0.2807, 0.969], ["O", 0.1489, 0.4767, 0.9296], ["O", 0.4381, 0.4131, 0.7243], ["N", 0.0454, 0.0138, 0.5609]]}, "structure_after_r2scan": {"lattice_angstrom": [[9.567, 5.524, 0.0], [-9.567, 5.524, 0.0], [0.0, 0.0, 53.407]], "sites_fractional": [["Ga", 0.9932, 0.4954, 0.5264], ["Ga", 0.164, 0.8312, 0.5222], ["Ga", 0.0057, 0.001, 0.528], ["Ga", 0.1658, 0.3331, 0.5254], ["Ga", 0.3311, 0.6642, 0.5257], ["Ga", 0.3305, 0.1636, 0.5246], ["Ga", 0.5057, 0.5038, 0.5264], ["Ga", 0.671, 0.8336, 0.5254], ["Ga", 0.4951, 0.9957, 0.5265], ["Ga", 0.6654, 0.3325, 0.5244], ["Ga", 0.8343, 0.667, 0.5216], ["Ga", 0.8318, 0.1625, 0.5253], ["N", 0.1618, 0.6585, 0.5131], ["N", 0.3337, 0.999, 0.5124], ["N", 0.1678, 0.1701, 0.5131], ["N", 0.3366, 0.5009, 0.5146], ["N", 0.5015, 0.8319, 0.5144], ["N", 0.4987, 0.334, 0.5142], ["N", 0.6655, 0.6666, 0.5118], ["N", 0.8375, 0.9987, 0.514], ["N", 0.6617, 0.1625, 0.5139], ["N", 0.8322, 0.4978, 0.5124], ["N", 0.0005, 0.8348, 0.5123], ["N", 0.9977, 0.3321, 0.514], ["Ga", 0.1656, 0.6645, 0.4767], ["Ga", 0.3343, 0.0005, 0.4764], ["Ga", 0.1663, 0.1668, 0.477], ["Ga", 0.3343, 0.5003, 0.4774], ["Ga", 0.5006, 0.8335, 0.4773], ["Ga", 0.4996, 0.3339, 0.4772], ["Ga", 0.6657, 0.6667, 0.4761], ["Ga", 0.8346, 0.9996, 0.4774], ["Ga", 0.6654, 0.1654, 0.4771], ["Ga", 0.8338, 0.4995, 0.4762], ["Ga", 0.0003, 0.8349, 0.4763], ["Ga", 0.9996, 0.3334, 0.4772], ["N", 0.0, 0.5, 0.4647], ["N", 0.1667, 0.8333, 0.4647], ["N", 0.0, 0.0, 0.4647], ["N", 0.1667, 0.3333, 0.4647], ["N", 0.3333, 0.6667, 0.4647], ["N", 0.3333, 0.1667, 0.4647], ["N", 0.5, 0.5, 0.4647], ["N", 0.6667, 0.8333, 0.4647], ["N", 0.5, 0.0, 0.4647], ["N", 0.6667, 0.3333, 0.4647], ["N", 0.8333, 0.6667, 0.4647], ["N", 0.8333, 0.1667, 0.4647], ["Ga", 0.0, 0.5, 0.4281], ["Ga", 0.1667, 0.8333, 0.4281], ["Ga", 0.0, 0.0, 0.4281], ["Ga", 0.1667, 0.3333, 0.4281], ["Ga", 0.3333, 0.6667, 0.4281], ["Ga", 0.3333, 0.1667, 0.4281], ["Ga", 0.5, 0.5, 0.4281], ["Ga", 0.6667, 0.8333, 0.4281], ["Ga", 0.5, 0.0, 0.4281], ["Ga", 0.6667, 0.3333, 0.4281], ["Ga", 0.8333, 0.6667, 0.4281], ["Ga", 0.8333, 0.1667, 0.4281], ["N", 0.1667, 0.6667, 0.4161], ["N", 0.3333, 1.0, 0.4161], ["N", 0.1667, 0.1667, 0.4161], ["N", 0.3333, 0.5, 0.4161], ["N", 0.5, 0.8333, 0.4161], ["N", 0.5, 0.3333, 0.4161], ["N", 0.6667, 0.6667, 0.4161], ["N", 0.8333, 1.0, 0.4161], ["N", 0.6667, 0.1667, 0.4161], ["N", 0.8333, 0.5, 0.4161], ["N", 0.0, 0.8333, 0.4161], ["N", 1.0, 0.3333, 0.4161], ["Ga", 0.1667, 0.6667, 0.3795], ["Ga", 0.3333, 1.0, 0.3795], ["Ga", 0.1667, 0.1667, 0.3795], ["Ga", 0.3333, 0.5, 0.3795], ["Ga", 0.5, 0.8333, 0.3795], ["Ga", 0.5, 0.3333, 0.3795], ["Ga", 0.6667, 0.6667, 0.3795], ["Ga", 0.8333, 1.0, 0.3795], ["Ga", 0.6667, 0.1667, 0.3795], ["Ga", 0.8333, 0.5, 0.3795], ["Ga", 0.0, 0.8333, 0.3795], ["Ga", 1.0, 0.3333, 0.3795], ["N", 0.0, 0.5, 0.3675], ["N", 0.1667, 0.8333, 0.3675], ["N", 0.0, 0.0, 0.3675], ["N", 0.1667, 0.3333, 0.3675], ["N", 0.3333, 0.6667, 0.3675], ["N", 0.3333, 0.1667, 0.3675], ["N", 0.5, 0.5, 0.3675], ["N", 0.6667, 0.8333, 0.3675], ["N", 0.5, 0.0, 0.3675], ["N", 0.6667, 0.3333, 0.3675], ["N", 0.8333, 0.6667, 0.3675], ["N", 0.8333, 0.1667, 0.3675], ["Ga", 0.0, 0.5, 0.3308], ["Ga", 0.1667, 0.8333, 0.3308], ["Ga", 0.0, 0.0, 0.3308], ["Ga", 0.1667, 0.3333, 0.3308], ["Ga", 0.3333, 0.6667, 0.3308], ["Ga", 0.3333, 0.1667, 0.3308], ["Ga", 0.5, 0.5, 0.3308], ["Ga", 0.6667, 0.8333, 0.3308], ["Ga", 0.5, 0.0, 0.3308], ["Ga", 0.6667, 0.3333, 0.3308], ["Ga", 0.8333, 0.6667, 0.3308], ["Ga", 0.8333, 0.1667, 0.3308], ["N", 0.1667, 0.6667, 0.3188], ["N", 0.3333, 1.0, 0.3188], ["N", 0.1667, 0.1667, 0.3188], ["N", 0.3333, 0.5, 0.3188], ["N", 0.5, 0.8333, 0.3188], ["N", 0.5, 0.3333, 0.3188], ["N", 0.6667, 0.6667, 0.3188], ["N", 0.8333, 1.0, 0.3188], ["N", 0.6667, 0.1667, 0.3188], ["N", 0.8333, 0.5, 0.3188], ["N", 0.0, 0.8333, 0.3188], ["N", 1.0, 0.3333, 0.3188], ["H", 0.3333, 1.0, 0.2998], ["H", 0.1667, 0.1667, 0.2998], ["H", 0.3333, 0.5, 0.2998], ["H", 0.5, 0.8333, 0.2998], ["H", 0.6667, 0.6667, 0.2998], ["H", 0.6667, 0.1667, 0.2998], ["H", 0.8333, 0.5, 0.2998], ["H", 0.0, 0.8333, 0.2998], ["H", 1.0, 0.3333, 0.2998], ["Ga", 0.9983, 0.5064, 0.0002], ["Ga", 0.1702, 0.8388, 0.9993], ["Ga", 0.0014, 0.0017, 0.0008], ["Ga", 0.1697, 0.335, 0.9998], ["Ga", 0.3307, 0.6629, 0.9995], ["Ga", 0.3322, 0.164, 0.9995], ["Ga", 0.5018, 0.4972, 0.0001], ["Ga", 0.6705, 0.8318, 0.001], ["Ga", 0.5064, 0.0017, 0.0002], ["Ga", 0.6627, 0.3281, 0.0025], ["Ga", 0.8327, 0.6655, 0.9997], ["Ga", 0.8358, 0.1704, 0.0015], ["N", 0.1692, 0.6707, 0.0115], ["N", 0.3397, 0.0015, 0.0119], ["N", 0.1673, 0.1691, 0.0121], ["N", 0.3369, 0.5006, 0.0117], ["N", 0.5001, 0.8298, 0.0104], ["N", 0.4966, 0.3308, 0.0122], ["N", 0.6663, 0.6632, 0.0123], ["N", 0.8333, 0.0016, 0.0123], ["N", 0.6684, 0.165, 0.0142], ["N", 0.8294, 0.4984, 0.0123], ["N", 0.9998, 0.8332, 0.0117], ["N", 0.0049, 0.3403, 0.0111], ["Ga", 0.1674, 0.6679, 0.0484], ["Ga", 0.3345, 0.0004, 0.0484], ["Ga", 0.167, 0.1673, 0.0486], ["Ga", 0.3341, 0.5001, 0.0485], ["Ga", 0.4997, 0.8329, 0.0482], ["Ga", 0.4988, 0.3327, 0.0488], ["Ga", 0.6667, 0.6656, 0.0488], ["Ga", 0.8334, 0.0004, 0.0489], ["Ga", 0.6665, 0.166, 0.0497], ["Ga", 0.8329, 0.5001, 0.0489], ["Ga", 0.0, 0.8332, 0.0484], ["Ga", 0.0011, 0.3347, 0.0484], ["N", 0.0, 0.5, 0.0606], ["N", 0.1667, 0.8333, 0.0606], ["N", 0.0, 0.0, 0.0606], ["N", 0.1667, 0.3333, 0.0606], ["N", 0.3333, 0.6667, 0.0606], ["N", 0.3333, 0.1667, 0.0606], ["N", 0.5, 0.5, 0.0606], ["N", 0.6667, 0.8333, 0.0606], ["N", 0.5, 0.0, 0.0606], ["N", 0.6667, 0.3333, 0.0606], ["N", 0.8333, 0.6667, 0.0606], ["N", 0.8333, 0.1667, 0.0606], ["Ga", 0.0, 0.5, 0.0973], ["Ga", 0.1667, 0.8333, 0.0973], ["Ga", 0.0, 0.0, 0.0973], ["Ga", 0.1667, 0.3333, 0.0973], ["Ga", 0.3333, 0.6667, 0.0973], ["Ga", 0.3333, 0.1667, 0.0973], ["Ga", 0.5, 0.5, 0.0973], ["Ga", 0.6667, 0.8333, 0.0973], ["Ga", 0.5, 0.0, 0.0973], ["Ga", 0.6667, 0.3333, 0.0973], ["Ga", 0.8333, 0.6667, 0.0973], ["Ga", 0.8333, 0.1667, 0.0973], ["N", 0.1667, 0.6667, 0.1092], ["N", 0.3333, 1.0, 0.1092], ["N", 0.1667, 0.1667, 0.1092], ["N", 0.3333, 0.5, 0.1092], ["N", 0.5, 0.8333, 0.1092], ["N", 0.5, 0.3333, 0.1092], ["N", 0.6667, 0.6667, 0.1092], ["N", 0.8333, 1.0, 0.1092], ["N", 0.6667, 0.1667, 0.1092], ["N", 0.8333, 0.5, 0.1092], ["N", 0.0, 0.8333, 0.1092], ["N", 1.0, 0.3333, 0.1092], ["Ga", 0.1667, 0.6667, 0.1459], ["Ga", 0.3333, 1.0, 0.1459], ["Ga", 0.1667, 0.1667, 0.1459], ["Ga", 0.3333, 0.5, 0.1459], ["Ga", 0.5, 0.8333, 0.1459], ["Ga", 0.5, 0.3333, 0.1459], ["Ga", 0.6667, 0.6667, 0.1459], ["Ga", 0.8333, 1.0, 0.1459], ["Ga", 0.6667, 0.1667, 0.1459], ["Ga", 0.8333, 0.5, 0.1459], ["Ga", 0.0, 0.8333, 0.1459], ["Ga", 1.0, 0.3333, 0.1459], ["N", 0.0, 0.5, 0.1579], ["N", 0.1667, 0.8333, 0.1579], ["N", 0.0, 0.0, 0.1579], ["N", 0.1667, 0.3333, 0.1579], ["N", 0.3333, 0.6667, 0.1579], ["N", 0.3333, 0.1667, 0.1579], ["N", 0.5, 0.5, 0.1579], ["N", 0.6667, 0.8333, 0.1579], ["N", 0.5, 0.0, 0.1579], ["N", 0.6667, 0.3333, 0.1579], ["N", 0.8333, 0.6667, 0.1579], ["N", 0.8333, 0.1667, 0.1579], ["Ga", 0.0, 0.5, 0.1945], ["Ga", 0.1667, 0.8333, 0.1945], ["Ga", 0.0, 0.0, 0.1945], ["Ga", 0.1667, 0.3333, 0.1945], ["Ga", 0.3333, 0.6667, 0.1945], ["Ga", 0.3333, 0.1667, 0.1945], ["Ga", 0.5, 0.5, 0.1945], ["Ga", 0.6667, 0.8333, 0.1945], ["Ga", 0.5, 0.0, 0.1945], ["Ga", 0.6667, 0.3333, 0.1945], ["Ga", 0.8333, 0.6667, 0.1945], ["Ga", 0.8333, 0.1667, 0.1945], ["N", 0.1667, 0.6667, 0.2065], ["N", 0.3333, 1.0, 0.2065], ["N", 0.1667, 0.1667, 0.2065], ["N", 0.3333, 0.5, 0.2065], ["N", 0.5, 0.8333, 0.2065], ["N", 0.5, 0.3333, 0.2065], ["N", 0.6667, 0.6667, 0.2065], ["N", 0.8333, 1.0, 0.2065], ["N", 0.6667, 0.1667, 0.2065], ["N", 0.8333, 0.5, 0.2065], ["N", 0.0, 0.8333, 0.2065], ["N", 1.0, 0.3333, 0.2065], ["H", 0.3333, 1.0, 0.2256], ["H", 0.1667, 0.1667, 0.2256], ["H", 0.3333, 0.5, 0.2256], ["H", 0.5, 0.8333, 0.2256], ["H", 0.6667, 0.6667, 0.2256], ["H", 0.6667, 0.1667, 0.2256], ["H", 0.8333, 0.5, 0.2256], ["H", 0.0, 0.8333, 0.2256], ["H", 1.0, 0.3333, 0.2256], ["O", 0.3657, 0.217, 0.7259], ["O", 0.8054, 0.6109, 0.6353], ["N", 0.0028, 0.7434, 0.6018], ["O", 0.2021, 0.879, 0.6347], ["O", 0.4237, 0.5005, 0.8487], ["P", 0.8474, 0.6462, 0.6076], ["O", 0.7949, 0.4982, 0.596], ["O", 0.7947, 0.1412, 0.5581], ["O", 0.306, 0.628, 0.9645], ["O", 0.9503, 0.1326, 0.8703], ["O", 0.0085, 0.9972, 0.6282], ["P", 0.5301, 0.4649, 0.8537], ["N", 0.2132, 0.2209, 0.5914], ["O", 0.9705, 0.4507, 0.7882], ["P", 0.251, 0.1621, 0.7482], ["O", 0.2974, 0.2463, 0.7705], ["O", 0.6931, 0.8085, 0.5598], ["P", 0.1472, 0.7929, 0.6624], ["P", 0.7599, 0.7494, 0.9491], ["O", 0.6922, 0.1989, 0.9296], ["P", 0.8021, 0.3984, 0.5758], ["O", 0.9833, 0.1281, 0.9252], ["O", 0.193, 0.9953, 0.7483], ["O", 0.6387, 0.6488, 0.9308], ["O", 0.7188, 0.2543, 0.7525], ["O", 0.7283, 0.7383, 0.6668], ["O", 0.5994, 0.398, 0.7429], ["O", 0.7417, 0.1706, 0.7956], ["P", 0.6113, 0.1462, 0.7769], ["O", 0.1256, 0.377, 0.8866], ["O", 0.3124, 0.6848, 0.5603], ["O", 0.2147, 0.9975, 0.5958], ["O", 0.9835, 0.0242, 0.9675], ["P", 0.584, 0.3982, 0.892], ["O", 0.9094, 0.2474, 0.8311], ["O", 0.8035, 0.5333, 0.8005], ["P", 0.0315, 0.1106, 0.6454], ["O", 0.8742, 0.5708, 0.8475], ["O", 0.8191, 0.6686, 0.5559], ["P", 0.7017, 0.3935, 0.6881], ["O", 0.1734, 0.3759, 0.5591], ["O", 0.94, 0.4691, 0.5613], ["O", 0.1928, 0.243, 0.6402], ["P", 0.2537, 0.0126, 0.9488], ["O", 0.2042, 0.1999, 0.8884], ["O", 0.126, 0.006, 0.9327], ["O", 0.6957, 0.2965, 0.6696], ["O", 0.7778, 0.3998, 0.7141], ["O", 0.6946, 0.8054, 0.9672], ["O", 0.175, 0.8123, 0.5561], ["P", 0.7794, 0.3465, 0.9157], ["P", 0.1877, 0.0856, 0.5745], ["P", 0.9417, 0.564, 0.7829], ["P", 0.7774, 0.4855, 0.8281], ["O", 0.5443, 0.0067, 0.7662], ["P", 0.7377, 0.3906, 0.7427], ["O", 0.8204, 0.207, 0.968], ["O", 0.6221, 0.4686, 0.8315], ["O", 0.676, 0.3517, 0.5588], ["P", 0.9251, 0.6103, 0.9475], ["O", 0.1788, 0.8808, 0.9662], ["N", 0.2197, 0.9199, 0.6817], ["P", 0.3033, 0.814, 0.5676], ["O", 0.9434, 0.1649, 0.6539], ["O", 0.9348, 0.0278, 0.8249], ["O", 0.375, 0.5104, 0.9316], ["P", 0.8198, 0.6821, 0.6631], ["O", 0.3241, 0.142, 0.5587], ["N", 0.9878, 0.7887, 0.666], ["O", 0.0391, 0.7134, 0.7809], ["O", 0.7364, 0.3269, 0.8298], ["P", 0.4834, 0.3776, 0.7227], ["P", 0.509, 0.4942, 0.9368], ["P", 0.1579, 0.8509, 0.6075], ["N", 0.8255, 0.6638, 0.9633], ["O", 0.1916, 0.3653, 0.9648], ["P", 0.0763, 0.4637, 0.9012], ["O", 0.2308, 0.4203, 0.6062], ["O", 0.5566, 0.5471, 0.5611], ["O", 0.7908, 0.5534, 0.6803], ["O", 0.0789, 0.0614, 0.6755], ["O", 0.4389, 0.9468, 0.5605], ["P", 0.0382, 0.9599, 0.7388], ["O", 0.6543, 0.0753, 0.8404], ["N", 0.7003, 0.3559, 0.8931], ["O", 0.1009, 0.5934, 0.8908], ["O", 0.5089, 0.4732, 0.9649], ["O", 0.1036, 0.1281, 0.7352], ["N", 0.5143, 0.3907, 0.9185], ["O", 0.8484, 0.5227, 0.7551], ["O", 0.9174, 0.3488, 0.9087], ["P", 0.1307, 0.3101, 0.5853], ["O", 0.1335, 0.265, 0.8453], ["P", 0.997, 0.0222, 0.9389], ["O", 0.5661, 0.0245, 0.9661], ["P", 0.7457, 0.1914, 0.8244], ["O", 0.9976, 0.572, 0.968], ["O", 0.7257, 0.0272, 0.601], ["P", 0.6749, 0.1738, 0.9587], ["O", 0.7368, 0.6865, 0.5966], ["O", 0.2981, 0.1436, 0.9661], ["O", 0.5546, 0.371, 0.6971], ["O", 0.9165, 0.8782, 0.7539], ["O", 0.4377, 0.3821, 0.6216], ["P", 0.9693, 0.151, 0.8392], ["P", 0.8187, 0.1523, 0.5871], ["O", 0.634, 0.5441, 0.878], ["P", 0.114, 0.2362, 0.8749], ["O", 0.779, 0.2776, 0.5929], ["P", 0.697, 0.6778, 0.5676], ["O", 0.8643, 0.865, 0.9315], ["O", 0.019, 0.8974, 0.7112], ["O", 0.8105, 0.4547, 0.9371], ["O", 0.266, 0.8051, 0.5964], ["O", 0.4816, 0.3181, 0.8694], ["O", 0.3629, 0.0215, 0.9325], ["O", 0.0026, 0.7017, 0.927], ["N", 0.9795, 0.2362, 0.5934], ["O", 0.1455, 0.6614, 0.6602], ["P", 0.2517, 0.4961, 0.9487], ["O", 0.5488, 0.2249, 0.7875], ["P", 0.2886, 0.3195, 0.6174], ["P", 0.0836, 0.9343, 0.684], ["O", 0.633, 0.2773, 0.969], ["O", 0.1421, 0.4823, 0.9295], ["O", 0.4371, 0.4779, 0.7236], ["N", 0.0455, 0.0148, 0.5613]]}, "definitions": "The barrier for holes is the channel's valence edge less the insulator's, and that for electrons is the insulator's conduction edge less the channel's. By our own rule, the glass's valence edge passes over one filled level for every 20 anions, which in oxides usually puts it 0.2 to 0.7 eV under the highest, and with nitrogen can put it further. Its conduction edge passes over up to as many empty levels that are spread over fewer than ten atoms.", "notes_on_the_results": {"why_null": "Most of this design's stacks have no gap, so charge can cross their interfaces and pin the line-up. The mean barriers are left null, as are those of each stack with no gap."}, "run_times": ["r²SCAN and HSE06 on the channel's crystal (4 atoms): 11 s on 16 vCPUs (Intel Xeon).", "melt, quench and vibrations of the glass with PET-MAD, 6 runs (115 atoms): 1,892 to 2,780 s each on 4 vCPUs (AMD EPYC).", "r²SCAN relaxation of the glass in the DFT code, 4 runs (115 atoms): 360 to 850 s each on 16 vCPUs (AMD EPYC, Intel Xeon).", "levels of the glass in the DFT code, once with HSE06 and twice with dielectric-dependent PBE0, 4 runs (115 atoms): 270 to 405 s each on 16 vCPUs (AMD EPYC).", "r²SCAN relaxation of the glass in the DFT code, with no result, 2 runs: 661 to 1,967 s each on 16 vCPUs (AMD EPYC).", "melt and quench of the insulator on the channel with PET-MAD, 10 runs (295 atoms): 1,335 to 2,876 s each on 16 vCPUs (AMD EPYC, Intel Xeon).", "r²SCAN relaxation of the stack in the DFT code, 10 runs (385 atoms): 845 to 1,955 s each on 16 vCPUs (Intel Xeon)."]}